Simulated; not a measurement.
{"formula": "Ag2SO3", "space_group": "P2_1/c", "property": "point defect", "of": {"defect": "Cd on Ag's site", "site": ["Ag", "4e", 0.3652, 0.1129, 0.5641]}, "method": {"name": "DD-RSH-CAM supercell at one k-point, with the atoms held where r²SCAN left them after a search in PBEsol, and corrected for its size", "program": "VASP 6.6.1, with our DFT code for the band gap and the permittivities, and pydefect 0.10.1 for the correction", "known_error": "Seventeen donors' levels were 0.19 eV from measured ones on average, but the six deeper than 0.1 eV were 0.4 off and the worst 1.7."}, "notes": ["Charges from +1 to −1 were calculated, in a supercell of 96 atoms whose images lie 12.2 Å apart. There, at one mean-value k-point, away from Γ, VASP relaxed twelve defect structures with PBEsol, and then, with r²SCAN, the best at each charge that the defect held. A relaxation stops, often at its first step in the second functional, once it is predicted to gain under 4 meV more in the first or 8 meV in the second, and that gain is counted. One that runs out of steps may have up to 50 meV left. The size correction (after Kumagai and Oba) uses a static permittivity of 8.4 to 11.1 by axis. Of two sites it is on the one that is lowest at a charge of +1, by 0.07 eV in PBEsol. Its other charges were started only there, and on another site its levels may differ.", "Only the nearest neighbours are listed, so longer bonds may be left out.", "The remaining notes are on the crystal's structure and ground state.", "r²SCAN puts Cu's and Ag's filled d levels too high, so such a compound's gap is typically 0.8 to 1.5 eV too narrow, and can close."], "caution": "Some of these results are doubtful; see the notes after them.", "values": {"host_band_gap_eV": 4.72, "stable_charges": [1, 0, -1], "transition_levels": [{"charges": "+1/0", "above_valence_band_eV": 3.17, "below_conduction_band_eV": 1.55}, {"charges": "0/-1", "above_valence_band_eV": 3.25, "below_conduction_band_eV": 1.47}]}, "structure": {"cell": {"a": 4.603, "b": 8.01, "c": 10.276, "beta": 111.88}, "sites": [["Ag", "4e", 0.069, 0.0217, 0.2027], ["Ag", "4e", 0.3652, 0.1129, 0.5641], ["S", "4e", 0.313, 0.7076, 0.6201], ["O", "4e", 0.1644, 0.6238, 0.1281], ["O", "4e", 0.3086, 0.6944, 0.4721], ["O", "4e", 0.3462, 0.2196, 0.784]], "relaxed_in": "r²SCAN", "starting_structure": "a measured one from the Crystallography Open Database"}, "ground_state": {"method": "r²SCAN", "program": "our DFT code", "energy_above_hull_meV_per_atom": 97, "magnetic_order": "none"}, "notes_on_the_results": {"notes": ["VASP then ran DD-RSH-CAM on three of the defect's structures and on the perfect cell, with the atoms held. Those are the states that were stable in r²SCAN or might become so, and the hybrid hasn't tested any other charge. The valence-band top is the perfect cell's highest level, moved by r²SCAN's step from its k-point to the true top, and the gap of 4.7 eV is DD-RSH-CAM's by our DFT code. DD-RSH-CAM's share of exact exchange falls from 100% at short range to 24% at long range, which is the inverse of the crystal's electronic permittivity, and is half way between at 0.3 Å.", "As the Fermi level rises through the gap, the defect's charge goes from +1 to 0, then −1. (+1/0) lies 3.17 eV above the valence-band top and 1.55 eV below the conduction-band bottom. (0/−1) lies 3.25 eV above the valence-band top and 1.47 eV below the conduction-band bottom.", "Counting from the valence-band top, the study from r²SCAN's energies, in HSE06's gap of 3.5 eV, has (+1/0) at 2.31 eV; (0/−1) at 2.36 eV. That puts (+1/0) 1.20 eV and (0/−1) 1.15 eV below HSE06's conduction-band bottom.", "At a charge of +1, it has 4 O at 2.24 to 2.27 Å, where Ag had 4 O at 2.28 to 2.50 Å. At a charge of 0, with one unpaired electron and 43% of the atoms' spin on one Cd and one Ag, it has 4 O at 2.33 to 2.47 Å and 1 Ag at 2.64 Å, where Ag had 4 O at 2.28 to 2.50 Å and 1 Ag at 2.79 Å. At a charge of −1, it has 4 O at 2.37 to 2.66 Å and 2 Ag at 2.64 to 2.82 Å, where Ag had 4 O at 2.28 to 2.50 Å and 2 Ag at 2.79 to 3.01 Å.", "The charge 0 is stable by only 0.04 eV, which is within this method's error, so it may not be stable at all. In our tests on nine oxides of Zn, Cd or main-group metals, DD-RSH-CAM's gap was always wider than the measured one, by 0.7 eV on average. So this gap may be too wide, and levels may lie nearer one edge or both than is given."]}, "run_times": {"this_property": ["Our DFT code, r²SCAN DFPT permittivity and Born charges with their ground state (24 atoms, 54 k-points, further k-points of its own for the field's response): 22 s on 16 vCPUs (AMD EPYC).", "Our DFT code, RPA@r²SCAN dielectric matrix at one q-point with its ground state (24 atoms, 2 k-points, 1,467 empty bands, 150 eV screening cutoff): 61 s on 16 vCPUs (Intel Xeon).", "Our DFT code, DD-RSH-CAM single point (24 atoms, 45 k-points): 2.5 min on 16 vCPUs (AMD EPYC).", "Our DFT code, DD-RSH-CAM's screened stand-in single point with band energies (24 atoms, 45 k-points, bands at 3 k-points): 5.1 min on 16 vCPUs (AMD EPYC).", "Our DFT code, r²SCAN single point (24 atoms, 36 k-points): 14 s on 4 vCPUs (AMD EPYC).", "Our DFT code, HSE06 single point with band energies (24 atoms, 45 k-points, bands at 3 k-points): 5.0 min on 16 vCPUs (AMD EPYC).", "Our DFT code, r²SCAN single point with band energies (24 atoms, 64 k-points, bands at 4 k-points): 10 s on 16 vCPUs (AMD EPYC).", "Our DFT code, r²SCAN DFPT Γ-point phonons, permittivity and Born charges with their ground state (24 atoms, 54 k-points, further k-points of its own for the field's response): 6 s on one H100 GPU.", "pydefect, finite-size charge corrections, 13 runs: 2 to 4 s each on 4 vCPUs, summing to 31 s.", "Its runs, timed or not, include those on the perfect crystal, and the semilocal search for the defect's structures."]}}